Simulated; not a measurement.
{"formula": "Ba2CoPtN", "space_group": "P4/mmm", "property": "magnetocrystalline anisotropy and orbital moments", "method": {"name": "r²SCAN with spin–orbit coupling, in the projected form, by second variation, summed by tetrahedra", "program": "dft", "known_error": "On 20 ferromagnetic metals in our tests, given their measured structures and orders, it had the measured easy direction for 16 and the anisotropy constant within a factor of two for 10, but another order can reverse its sign. r²SCAN has no unique form for spins that can tilt. On 60 random magnets with small cells, in the DFT code but with smearing, older PAW data and coarser k-meshes, the spin–orbit part in its multicollinear form, which we trust less, differed from the projected form's by a median of 21%, and had the other sign for 6. In the projected form, second variation came within 10% of self-consistent runs for 56 of the 58 of those that had both."}, "notes": ["With so heavy an element, second variation can be a third off a self-consistent result.", "The anisotropy is for 0 K, and includes the dipolar energy. We haven't tested the orbital moments against measurements.", "The remaining notes are on the crystal's structure and ground state.", "r²SCAN can give a metal moments that are too large, or that the real one lacks, and can choose the wrong order."], "caution": "The crystal's structure or ground state is in some doubt; see the notes after the results.", "values": {"anisotropy_constant_MJ_per_m3": -0.48, "anisotropy_energy_meV_per_magnetic_atom": -0.34, "easy_plane_at_right_angles_to": "c", "direction_is_clear_of_the_k_point_error": true, "orbital_moments_μB": {"spins along c": {"Co": 0.043}, "spins along a": {"Co": 0.069}}}, "structure": {"cell": {"a": 5.684, "c": 3.559}, "sites": [["Ba", "2e", 0, 0.5, 0.5], ["Co", "1a", 0, 0, 0], ["Pt", "1c", 0.5, 0.5, 0], ["N", "1b", 0, 0, 0.5]], "relaxed_in": "r²SCAN", "starting_structure": "a calculated one from the Alexandria database"}, "ground_state": {"method": "r²SCAN", "program": "dft", "energy_above_hull_meV_per_atom": 81, "magnetic_order": "antiferromagnetic"}, "notes_on_the_results": {"notes": ["In the calculated order, spins are opposed in all of the Co–Co pairs at 3.56 Å. The real crystal's pattern can be another.", "Spin–orbit coupling is added to the collinear state by second variation. In r²SCAN the spin moments within atomic spheres are Co ±1.41 μB.", "The spins lie in the plane at right angles to c. Along c they cost 0.341 meV per magnetic atom more, so K = −0.48 MJ/m³, to within about 0.01 from the k-points and how they are summed. The order has less symmetry than the crystal, and this is for the domain whose spins are reversed by the shortest step along b and kept by that along a.", "In meV per magnetic atom, the energy along a less that along c is made of −0.328 from spin–orbit coupling in second variation with smearing, −0.006 from removing the smearing and −0.007 from the dipolar fields between the atoms (without a sample's shape). Half the change in each element's spin–orbit energy is Ba +0.062, Co −0.318, Pt −0.067, N −0.017. That splits what two elements cause together equally between them, and would add up to the first part if second order were exact.", "Orbital moments are means over a site's atoms, projected on orthogonalised (Löwdin) atomic orbitals, in second variation, and positive where parallel to the atom's spin.", "The dipolar part is summed over the spin density of the run without spin–orbit coupling. It leaves out each atom's field on itself, taking an atom to be all the points that lie nearest to it. With touching spheres as the atoms, it would be −0.008 meV per magnetic atom, in place of −0.007.", "In its projected form, r²SCAN sees the spin density only along the direction that is being tested, so a tilt of the spins away from that direction has no exchange field.", "The finest k-mesh has 1,728 points. The directions' energies are summed on it by tetrahedra, which have no smearing but converge more slowly with the k-mesh. The density, the spin and orbital moments and the elements' shares have a Gaussian smearing of 0.1 eV. The PAW data and the cutoff, of 627 eV, are the defaults of the DFT code.", "The remaining notes are on the crystal's structure and ground state.", "The ground state's bands, in r²SCAN, touch or overlap only slightly, and that functional can close a real gap."]}, "run_times": {"this_property": ["r²SCAN single point (10 atoms, 216 k-points, spin-polarised): 58 s on 4 vCPUs (Intel Xeon).", "NumPy and SciPy, dipolar sum over the spin density: 14 s on 4 vCPUs (Intel Xeon).", "r²SCAN single point with force-theorem magnetic anisotropy, continued from the converged state (10 atoms, 216 k-points, 1,728-point k-mesh for the non-self-consistent bands, spin-polarised): 8.7 min on 4 vCPUs (Intel Xeon).", "Together these used 40 vCPU-minutes."]}}